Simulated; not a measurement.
{"formula": "K3VO2(SO4)2", "space_group": "P2_1", "property": "piezoelectric response", "method": {"name": "r²SCAN, from the Berry phases and stresses of strained cells, the Born charges and the vibrations at Γ, at 0 K", "program": "dft", "known_error": "In our tests of r²SCAN on three crystals like wurtzite, d₃₃ was 2 to 20% from the measured one, and a soft crystal's coefficients, or those whose electrons' and atoms' parts largely cancel, can be much further off."}, "notes": ["The coefficients are the independent ones of one domain, in Voigt's notation, with x along a and y in the plane of a and b. e is for a held strain, and d for a free crystal. Both change sign in the inverted crystal.", "The remaining notes are on the crystal's structure and ground state.", "In a chromate or an alkali metal's vanadate, the gap in r²SCAN can be too wide, as four were by 15 to 23% in our tests."], "caution": "Some of these results are doubtful; see the notes after them.", "values": {"largest_longitudinal_e_C_per_m2": 0.19, "largest_longitudinal_d_pC_per_N": 6.0, "largest_shear_d_pC_per_N": 14.3, "size_of_hydrostatic_d_pC_per_N": 3.9, "largest_longitudinal_g_mV_m_per_N": 114, "largest_thickness_coupling_k2_percent": 1.9, "largest_shear_thickness_coupling_k2_percent": 4.4, "largest_clamped_film_e31f_C_per_m2": 0.15, "largest_harvesting_figure_GPa": 0.42, "e_C_per_m2": {"e14": -0.09, "e16": -0.12, "e21": -0.05, "e22": -0.15, "e23": -0.08, "e25": 0.01, "e34": -0.01, "e36": -0.11}, "d_pC_per_N": {"d14": -7.6, "d16": -9.4, "d21": 0.3, "d22": -3.5, "d23": -0.7, "d25": 1.8, "d34": -0.7, "d36": -8.7}, "elastic_constants_GPa": {"C11": 47.0, "C12": 13.6, "C13": 13.6, "C22": 43.5, "C23": 12.6, "C33": 43.1, "C44": 11.3, "C55": 10.4, "C66": 12.0, "C15": -3.1, "C25": 2.6, "C35": -5.0, "C46": 0.4}}, "structure": {"cell": {"a": 7.369, "b": 7.23, "c": 10.007, "beta": 104.27}, "sites": [["K", "2a", 0.0128, 0, 0.2333], ["K", "2a", 0.2856, 0.5651, 0.4508], ["K", "2a", 0.4157, 0.2628, 0.0901], ["V", "2a", 0.2497, -0.0112, 0.6462], ["S", "2a", 0.0525, 0.9662, 0.8452], ["S", "2a", 0.4642, 0.2995, 0.7537], ["O", "2a", 0.0572, 0.1334, 0.7586], ["O", "2a", 0.0788, 0.9517, 0.5121], ["O", "2a", 0.1198, 0.0033, 0.9912], ["O", "2a", 0.1294, 0.3751, 0.1923], ["O", "2a", 0.1938, 0.8403, 0.7964], ["O", "2a", 0.3268, 0.2379, 0.6162], ["O", "2a", 0.3611, 0.8499, 0.2794], ["O", "2a", 0.3783, 0.4535, 0.81], ["O", "2a", 0.4224, 0.8598, 0.6267], ["O", "2a", 0.4768, 0.1321, 0.8406]], "relaxed_in": "r²SCAN", "starting_structure": "a calculated one from the Materials Project"}, "ground_state": {"method": "r²SCAN", "program": "dft", "energy_above_hull_meV_per_atom": 7, "magnetic_order": "none"}, "notes_on_the_results": {"notes": ["The longitudinal e is largest in size along (x, y, z) = (0.58, 0.73, 0.36), at −0.19 C/m². Of that, +0.06 comes from the electrons with the atoms held, and −0.25 from the atoms' shifts.", "A plate's most nearly longitudinal thickness vibration has a coupling k² of up to 1.9%, with the plate's normal along (x, y, z) = (0.57, 0.70, 0.43). Along it, the static permittivity with the cell held is 5.7, and the stiffness against stretching is 39 GPa. A shear thickness vibration's k² is up to 4.4%, with the normal along (x, y, z) = (0.84, 0.00, 0.54). Its motion is along (x, y, z) = (0.00, 1.00, 0.00), with an e of 0.17 C/m² in size and a stiffness at zero field of 12.2 GPa. The static permittivity along that normal is 6.2.", "In a film that its substrate holds in the plane, the transverse coefficient e₃₁,f, which is the charge on its faces for a stretch in the plane, is up to 0.15 C/m² in size, with the film's normal along (x, y, z) = (0.59, 0.54, 0.60). With that normal, e₃₁,f is +0.15 C/m² for a stretch along (x, y, z) = (−0.59, 0.80, −0.14), against −0.02 for one across that. Of the +0.15, −0.13 comes from the electrons with the atoms held, and +0.28 from the atoms' shifts. The harvesting figure e₃₁,f²/ε is up to 0.42 GPa, with the normal along (x, y, z) = (0.54, 0.54, 0.65), where the film's relative permittivity is 5.9.", "In size, the largest longitudinal d is 6.0 pC/N, along (x, y, z) = (0.65, 0.65, 0.38). The largest voltage coefficient g of a plate with electrodes on its faces, which is d over the free crystal's permittivity, both along its normal, is 114 mV m/N, along (x, y, z) = (0.59, 0.71, 0.38). The largest shear coefficient of any cut is 14.3 pC/N in size, with the field along (x, y, z) = (0.86, 0.00, 0.52), and the shear in a plane that contains the field. The hydrostatic coefficient, which is the polarisation that an equal pressure on all sides gives, is 3.9 pC/N in size. For a field along the polar axis, in whichever sense gives the larger result, the least of the three principal strain coefficients is −0.8 pC/N. That is no further from zero than its error of 0.8 pC/N, so its sign isn't settled."]}, "run_times": {"this_property": ["r²SCAN DFPT Γ-point phonons, permittivity and Born charges with their ground state (32 atoms, 24 k-points, further k-points of its own for the field's response): 2.2 min on 16 vCPUs (AMD EPYC).", "r²SCAN single point with Berry-phase polarisation, 9 runs (32 atoms, 48 k-points): 10 to 26 s each on 16 vCPUs, summing to 2.3 min.", "Together these used 71 vCPU-minutes."]}}